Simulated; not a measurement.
{"formula": "MgSc2V2O8", "space_group": "C2", "property": "band gap", "method": {"name": "HSE06, without phonons or spin–orbit coupling", "program": "dft", "known_error": "In our tests on seven magnetic oxides of Ti or V, HSE06's gap was 0.9 to 2.2 eV wider than the measured one."}, "notes": ["The least direct gap is taken within one spin.", "HSE06's band edges were sought on its k-mesh, at points where the ground state's bands lie at or near their edges, and where its own levels pointed to a narrower gap. So a place that symmetry doesn't fix is usually taken from those bands, and is only rough.", "Excitations within a partly filled d shell can absorb light far below this gap.", "Coordinates of k are in the reciprocal axes of the conventional cell.", "The remaining notes are on the crystal's structure and ground state.", "r²SCAN+U can choose the wrong magnetic order, or give one to a crystal that really has none.", "A U can give moments to a compound with one d electron that really has none, as it does the metal SrVO₃, and VO₂, whose ions really pair."], "caution": "The crystal's structure or ground state is in some doubt; see the notes after the results.", "structure": {"cell": {"a": 6.121, "b": 14.145, "c": 4.856, "beta": 128.62}, "sites": [["Mg", "2a", 0, 0, 0], ["Sc", "2a", 0, 0.3222, 0], ["Sc", "2b", 0, 0.6629, 0.5], ["V", "2a", 0, 0.8046, 0], ["V", "2b", 0, 0.1639, 0.5], ["O", "4c", 0.1892, 0.0812, 0.4232], ["O", "4c", 0.2207, 0.8966, 0.007], ["O", "4c", 0.2389, 0.2033, 0.976], ["O", "4c", 0.2377, 0.7715, 0.4794]], "relaxed_in": "r²SCAN+U (U = 1 eV on V)", "starting_structure": "a calculated one from the Materials Project"}, "values": {"band_gap_eV": 2.78, "gap_type": "indirect", "valence_top_at": "zone-boundary point k = (0.5, 0.5, −0.5)", "conduction_bottom_at": "Γ", "least_direct_gap_eV": 2.91, "least_direct_gap_at": "near k = (0.52, 0, −0.47)", "sizes_of_the_largest_moments_within_atomic_spheres_μB": {"V": 0.78}}, "ground_state": {"method": "r²SCAN+U", "program": "dft", "energy_above_hull_meV_per_atom": 83, "band_gap_eV": 1.13, "magnetic_order": "ferromagnetic", "kind_of_order_is_decided_in_this_method": false}, "notes_on_the_results": {"notes": ["Both edges belong to the majority spin.", "The remaining notes are on the crystal's structure and ground state.", "Learned potentials relaxed some other structures of this formula and put them higher, and DFT didn't calculate them, so one may still be lower.", "The magnetic order is undecided, since the lowest states are too close to rank with confidence."]}, "run_times": {"this_property": ["HSE06 single point with band energies (13 atoms, 48 k-points, bands at 6 k-points, spin-polarised): 50 s on 16 vCPUs (AMD EPYC)."]}}